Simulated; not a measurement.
{"title": "the dangling bond of (*Si)₃Si• taking F from CF₄, on Si(111), with one H on each top Si atom", "sort": "a dangling bond's halogenation", "process": "chemical etching, by neutral molecules or atoms in a vacuum, with no ions, light or solvent", "equation": "(*Si)₃Si• + CF₄(g) → (*Si)₃SiF + CF₃(g)", "notation": "A star marks an atom that is bound to the rest of the solid, a dot a dangling bond, and (g) one molecule or atom in the gas.", "surface": "Si(111), with one H on each top Si atom. On the reacting Si atom, H was taken off, which leaves a dangling bond.", "molecules": ["CF₄, carbon tetrafluoride"], "series": [{"series": "A dangling bond takes a halogen from a molecule (the surface: Si(111), with one H on each top Si atom; the site: 1; the atom's end groups: none; the atom's bonds to the solid: 3)", "what_changes": "the etchant", "here": "CF₄"}, {"series": "A dangling bond takes a halogen from a molecule (the etchant: CF₄; the atom's end groups: none; the atom's bonds to the solid: 3)", "what_changes": "the surface and its site", "here": "Si(111), with one H on each top Si atom; site 1; (*Si)₃Si"}], "method": {"slab": "The slab was cut from the bulk crystal, with 3 bilayers and an H-capped back. The lowest bilayer and its H are held. For this record DFT relaxed all but the 27 held atoms of the slab's 71 (Si₅₄H₁₇), in a periodic cell of 11.53 by 11.53 Å at 120° (1.15 nm²) that is 27.5 Å high. The cell's sides and the held atoms' places were set beforehand, with our DFT code, another plane-wave PAW code.", "dft": "Plane-wave PAW DFT in VASP 6.6.1, with a cutoff of 500 eV, a 2×2 mesh of k-points shifted from Γ by 0.5 and 0.5 of a step, Gaussian smearing of 0.01 eV and a dipole correction. Each gas is one molecule in a box, at the same cutoff. The PAW datasets are VASP's C_GW_new, F_GW_new, H_GW and Si, whose projectors are applied in real space on slabs. Structures were converged on r²SCAN+rVV10's own forces, to 0.03 eV/Å unless a doubt says otherwise, by our optimiser, in which a learned potential only chooses the next point. Each energy is then a single point from a fresh start, with its total moment held at a whole number. Where a closed shell on a slab had orbitals that polarise easily, or a narrow gap, a start with opposed moments was tried too, and a triplet if that won, if the gap was narrow or, in r²SCAN+rVV10, if one atom had filled and empty levels close together. A molecule with a small gap was tried at other total moments. Other methods began from r²SCAN+rVV10's moments, and on a slab kept an open shell's total. The lowest state is given, and that search can miss a lower one. The values in HSE06-D3(BJ), rev-vdW-DF2 and RPBE are such single points on r²SCAN+rVV10's structures, and not those methods' own minima or saddles. RPBE has no dispersion term, so can put a state that dispersion binds, as it does a large adsorbed molecule, far too high. Short launches in RPBE start each run, seed its spins, and print the charges of r²SCAN+rVV10's orbitals, which they then hold still. Their energies and forces, of which VASP can warn, aren't used. HSE06's exact exchange is on VASP's coarser grid (PRECFOCK = Fast), which by an estimate puts about 1% of such cases off by 0.02 to 0.05 eV, or over 10% of a small value.", "search": "Paths were searched with the potential PET-MAD (PET-MAD-S 1.6, learned from r²SCAN without spin), with D3(BJ) added. From 1 choice of reacting atoms it relaxed 105 poses with the bonds half made, tried to climb from 11 of them to saddles, and drove the bonds from 10 other starts, and found 5 paths, repeats included. One of the lowest paths was then tried in DFT. Each saddle has a negative curvature in DFT, and was followed down on both sides. A lower path, or another reaction altogether, may exist. Any barrier between the gas and the path's start wasn't searched for in DFT. Beside those counts, a second search from 29 new starts, with another learned potential, offered DFT one further path. The lowest product was also sought by a second search, from new starts.", "clusters": "A value “on a cluster” is the slab's in HSE06-D3(BJ), plus the named method's less HSE06-D3(BJ)'s on CH9F4Si4, which is cut from each structure around the reacting atoms, with H on its 9 cut bonds. A gas is its own cluster. Those runs are PySCF's, all-electron and scalar-relativistic (X2C), with density fitting and no counterpoise correction. The functionals are in x2c-TZVPPall with added diffuse functions, and the VV10 and rVV10 terms are evaluated on densities that were converged without them. CCSD(T) is on restricted Hartree–Fock orbitals in x2c-TZVPPall, with a frozen core, and without the empty natural orbitals that MP2 and HSE06 hardly fill. MP2 adds those orbitals and the step to x2c-QZVPPall with diffuse functions, without extrapolating. Whatever the cluster leaves out, such as most of a molecule's binding by dispersion, stays the hybrid's. As a test of the cut, the change from r²SCAN+rVV10 to HSE06-D3(BJ) in the barrier differs by 0.05 eV between cluster and slab, or 4% of that value. In six steps of deposition, ωB97M-V's values on a cluster lay a mean 0.07 eV (6%) from its values on the whole slab in our DFT code, mostly binding more, and 0.19 eV (25%) for one adsorption.", "zero_point_terms": "They are harmonic, from the vibrations of 9 atoms at and around the reacting bonds, with all the others held. DFT's are from central differences of 0.03 Å, which soften the turning of an X–H, so that a free H₂'s or HF's reads up to about 200i cm⁻¹. "}, "known_errors": ["For five abstractions of H from silanes and germane by H or Br atoms in the gas, whose measured activation energies are 0.03 to 0.22 eV, r²SCAN+rVV10 and HSE06-D3(BJ) gave no barrier, and CCSD(T) on r²SCAN+rVV10's paths was 67% too low, so all missed our mark. These checks, and any counts of repeated searches, are from calculations in our DFT code, another code. The quickest 26 of 28 steps that were searched afresh in both codes had the same sort of outcome, though in one a search found only a part of the path. Their r²SCAN+rVV10 barriers and other energies differed by a mean 0.018 eV (under 2%), and by at most 0.05 eV but for two reaction energies (0.13 and 0.28 eV), whose searches probably found different products. The other 2 weren't compared.", "In a random 44 steps with a whole barrier, a harder search from another seed moved that by a mean 0.04 eV (3%), and lowered no highest saddle by over 0.05 eV, but in two it found only a barrier 0.3 or 0.5 eV (5 or 48%) higher. Of eight with a partial or stray path, it lowered one by 1.05 eV (75% of those barriers' mean). Of 11 with no barrier, it gave a saddle in one. ", "Energies are electronic ones, extrapolated to no smearing, with no zero-point, thermal or entropy terms and no spin–orbit coupling. They hold for this slab and coverage, and the slab's size wasn't varied for this case."], "doubts": ["Semilocal DFT spreads an unpaired electron too widely, which usually lowers a radical's barriers, and can remove them."], "reacting_bonds": {"mechanism_searched": "The reacting Si atom takes F from the molecule, whose rest leaves as a radical.", "site_and_mechanism": "directly", "bonds_to_form": ["Si46–F73"], "bonds_to_break": ["F73–C72"]}, "outcome": "One saddle was found on the path.", "values": [{"quantity": "barrier", "definition": "The energy of the saddle less that of the path's start.", "eV": {"r²SCAN+rVV10": 1.26, "CCSD(T) on a cluster": null, "HSE06-D3(BJ)": 1.55, "rev-vdW-DF2": 1.03, "RPBE": 1.09, "ωB97M-V on a cluster": 1.63}, "agreement": "The slab's 3 methods with dispersion span 0.52 eV, or 41% of r²SCAN+rVV10's value.", "zero_point_term_to_add_eV": {"r²SCAN+rVV10": -0.07}}, {"quantity": "saddle's energy from the gas", "definition": "The energy of the saddle less that of the reactants apart. It's negative where the saddle lies below the gas's level.", "eV": {"r²SCAN+rVV10": 1.13, "CCSD(T) on a cluster": null, "HSE06-D3(BJ)": 1.43, "rev-vdW-DF2": 0.9, "RPBE": 1.17, "ωB97M-V on a cluster": 1.52}, "agreement": "The slab's 3 methods with dispersion agree on the sign, and span 0.53 eV, or 47% of r²SCAN+rVV10's value. RPBE, without dispersion, has the same sign as r²SCAN+rVV10.", "zero_point_term_to_add_eV": {"r²SCAN+rVV10": -0.06}}, {"quantity": "reverse barrier", "definition": "The energy of the saddle less that of the path's end.", "eV": {"r²SCAN+rVV10": 1.61, "CCSD(T) on a cluster": null, "HSE06-D3(BJ)": 1.72, "rev-vdW-DF2": 1.32, "RPBE": 1.35, "ωB97M-V on a cluster": 1.87}, "agreement": "The slab's 3 methods with dispersion span 0.40 eV, or 25% of r²SCAN+rVV10's value.", "zero_point_term_to_add_eV": {"r²SCAN+rVV10": -0.02}}, {"quantity": "largest rise", "definition": "Each method's own largest rise from one state to a later one, between the reactants and the products, among the states that it calculated. In r²SCAN+rVV10 it's from the path's start to the saddle.", "eV": {"r²SCAN+rVV10": 1.26, "CCSD(T) on a cluster": null, "HSE06-D3(BJ)": 1.55, "rev-vdW-DF2": 1.03, "RPBE": 1.17, "ωB97M-V on a cluster": 1.63}, "agreement": "The slab's 3 methods with dispersion span 0.52 eV, or 41% of r²SCAN+rVV10's value.", "zero_point_term_to_add_eV": {"r²SCAN+rVV10": -0.07}}, {"quantity": "adsorption energy", "definition": "The energy of the path's start less that of the reactants apart. It's negative where the gas binds, before it reacts. Only places near the reacting sites were searched.", "eV": {"r²SCAN+rVV10": -0.14, "CCSD(T) on a cluster": -0.11, "HSE06-D3(BJ)": -0.12, "rev-vdW-DF2": -0.13, "RPBE": 0.08, "ωB97M-V on a cluster": -0.11}, "agreement": "The slab's 3 methods with dispersion agree on the sign, and span 0.02 eV, or 14% of r²SCAN+rVV10's value. RPBE, without dispersion, has the opposite sign to r²SCAN+rVV10.", "zero_point_term_to_add_eV": {"r²SCAN+rVV10": 0.01}}, {"quantity": "reaction energy", "definition": "The energy of the products apart less that of the reactants apart. It's negative where the step releases energy. The surface after was relaxed from this path's end, and may not be in its lowest form.", "eV": {"r²SCAN+rVV10": -0.3, "CCSD(T) on a cluster": -0.22, "HSE06-D3(BJ)": -0.14, "rev-vdW-DF2": -0.25, "RPBE": -0.3, "ωB97M-V on a cluster": -0.21}, "agreement": "The slab's 3 methods with dispersion agree on the sign, and span 0.16 eV, or 53% of r²SCAN+rVV10's value. RPBE, without dispersion, has the same sign as r²SCAN+rVV10.", "zero_point_term_to_add_eV": {"r²SCAN+rVV10": -0.05}}, {"quantity": "reaction energy before anything leaves", "definition": "The energy of the path's end less that of the reactants apart.", "eV": {"r²SCAN+rVV10": -0.49, "CCSD(T) on a cluster": -0.36, "HSE06-D3(BJ)": -0.29, "rev-vdW-DF2": -0.42, "RPBE": -0.18, "ωB97M-V on a cluster": -0.35}, "agreement": "The slab's 3 methods with dispersion agree on the sign, and span 0.20 eV, or 41% of r²SCAN+rVV10's value. RPBE, without dispersion, has the same sign as r²SCAN+rVV10.", "zero_point_term_to_add_eV": {"r²SCAN+rVV10": -0.04}}, {"quantity": "desorption energy of what leaves", "definition": "The energy of the products apart less that of the path's end. It includes the surface's relaxation afterwards, and no barrier to it was searched for.", "eV": {"r²SCAN+rVV10": 0.19, "CCSD(T) on a cluster": 0.14, "HSE06-D3(BJ)": 0.14, "rev-vdW-DF2": 0.17, "RPBE": -0.12, "ωB97M-V on a cluster": 0.15}, "agreement": "The slab's 3 methods with dispersion agree on the sign, and span 0.05 eV, or 26% of r²SCAN+rVV10's value. RPBE, without dispersion, has the opposite sign to r²SCAN+rVV10.", "zero_point_term_to_add_eV": {"r²SCAN+rVV10": -0.01}}], "rate_constants": {"about": "log₁₀ of rates in s⁻¹ over one saddle at one site, by harmonic transition-state theory. Each takes its method's energies, and r²SCAN+rVV10's quantum vibrations of the atoms that the zero-point terms cover, with those under 50 cm⁻¹ raised to that. The spread is that of the methods with dispersion. It isn't the whole error, since tunnelling, other paths, anharmonic motion and the other atoms' entropy are left out. None is given where a barrier is too low for the theory, or from a molecule that the method binds by under 3kT. They haven't been checked against measurements, and aren't rates of growth or etching.", "tables": [{"of": "From the gas over the saddle. It's for a free site and an ideal gas at 1 Torr, and holds while adsorbed molecules mostly desorb again. None is given where they would mostly fill the site.", "rates": [{"celsius": 25, "log10_per_second": {"r²SCAN+rVV10": -16.0, "HSE06-D3(BJ)": -21.1, "rev-vdW-DF2": -12.1, "RPBE": -16.8, "ωB97M-V on a cluster": -22.6}, "spread_in_decades": 10.5}, {"celsius": 250, "log10_per_second": {"r²SCAN+rVV10": -7.6, "HSE06-D3(BJ)": -10.5, "rev-vdW-DF2": -5.4, "RPBE": -8.1, "ωB97M-V on a cluster": -11.4}, "spread_in_decades": 6.0}, {"celsius": 600, "log10_per_second": {"r²SCAN+rVV10": -2.9, "HSE06-D3(BJ)": -4.7, "rev-vdW-DF2": -1.6, "RPBE": -3.2, "ωB97M-V on a cluster": -5.2}, "spread_in_decades": 3.6}]}, {"of": "From the path's start over the saddle. The molecule can desorb instead, so this doesn't rank gases by how readily they react.", "rates": [{"celsius": 25, "log10_per_second": {"r²SCAN+rVV10": -7.9, "HSE06-D3(BJ)": -12.7, "rev-vdW-DF2": -3.9, "RPBE": null, "ωB97M-V on a cluster": -14.0}, "spread_in_decades": 10.1}]}, {"of": "Backwards from the path's end over the saddle. The molecule can desorb instead, so this doesn't rank gases by how readily they react.", "rates": [{"celsius": 25, "log10_per_second": {"r²SCAN+rVV10": -15.1, "HSE06-D3(BJ)": -16.8, "rev-vdW-DF2": -10.0, "RPBE": null, "ωB97M-V on a cluster": -19.4}, "spread_in_decades": 9.4}, {"celsius": 250, "log10_per_second": {"r²SCAN+rVV10": -3.4, "HSE06-D3(BJ)": null, "rev-vdW-DF2": -0.5, "RPBE": null, "ωB97M-V on a cluster": null}}]}]}, "notes": ["A separate search over sites and conformers found no product of this equation alone that lies more than 0.05 eV below this path's.", "CCSD(T) on a cluster gave no energy for the saddle. Its T₁ diagnostic of 0.039 is too large for one reference to be trusted."], "states": {"about": "All of these are r²SCAN+rVV10's, unless a key names another method. An atom's number is its place in the cell, and a bonded neighbour is any atom within about 1.3 times the sum of the covalent radii, which at a saddle can be a mere contact. Energies count from the surface before the step, with any arriving gas far away. An imaginary wavenumber is from DFT's curvature along a direction that the optimiser's model gave, so its size is roughly a lower limit. An atom's moment is that within its Voronoi cell. A slab's gap and edges are those of the whole thin slab at its k-points, surface states and underside included, so they aren't the material's own. Those points omit Γ, so they can overstate even the slab's gap, and serve only to compare states. Where a molecule has no bound empty level, its LUMO is a state of its box. The dipole is the whole cell's, and is positive where its positive end is on top. Bader's charges are left out where their basins were doubtful, and on a slab with covalent bonds between like atoms, where their signs can mislead. Hirshfeld's are on another scale, and are usually several times smaller. ", "in_order": [{"state": "the surface before the step", "is": "a minimum", "bonded_neighbours_Å": {"Si46": "Si45 2.33, Si37 2.33, Si43 2.33"}, "hirshfeld_charges_e": {"Si46": 0.02}, "moments_muB": {"cell": 1.0, "Si46": 0.67}, "gap_eV": {"r²SCAN+rVV10": 1.1, "HSE06-D3(BJ)": 1.49}, "band_edges_from_the_vacuum_eV": {"r²SCAN+rVV10": {"highest_filled": -5.06, "lowest_empty": -3.96}, "HSE06-D3(BJ)": {"highest_filled": -5.3, "lowest_empty": -3.8}}, "dipole_e_Å": -0.01}, {"state": "the arriving gas", "is": "a molecule of CF₄", "lengths_Å": {"F73–C72": 1.32}, "bonded_neighbours_Å": {"C72": "F75 1.32, F76 1.32, F73 1.32, F74 1.32", "F73": "C72 1.32"}, "hirshfeld_charges_e": {"C72": 0.36, "F73": -0.09}, "homo_lumo_gap_eV": {"r²SCAN+rVV10": 10.78, "HSE06-D3(BJ)": 11.86}}, {"state": "the path's start", "is": "a minimum", "energy_eV": -0.14, "lengths_Å": {"Si46–F73": 3.6, "F73–C72": 1.33}, "bonded_neighbours_Å": {"Si46": "Si43 2.33, Si45 2.33, Si37 2.33", "C72": "F75 1.32, F74 1.32, F76 1.33, F73 1.33", "F73": "C72 1.33"}, "hirshfeld_charges_e": {"Si46": 0.02, "C72": 0.36, "F73": -0.07}, "moments_muB": {"cell": 1.0, "Si46": 0.65}, "gap_eV": {"r²SCAN+rVV10": 1.12, "HSE06-D3(BJ)": 1.52}, "dipole_e_Å": 0.01}, {"state": "the saddle", "is": "a saddle", "energy_eV": 1.13, "lengths_Å": {"Si46–F73": 2.04, "F73–C72": 1.7}, "angles_deg": {"C72–F73–Si46": 171}, "imaginary_wavenumber_per_cm": 680, "bonded_neighbours_Å": {"Si46": "F73 2.04, Si45 2.32, Si37 2.32, Si43 2.32", "C72": "F74 1.31, F75 1.31, F76 1.31, F73 1.70", "F73": "C72 1.70, Si46 2.04"}, "hirshfeld_charges_e": {"Si46": 0.08, "C72": 0.33, "F73": -0.16}, "moments_muB": {"cell": 1.0, "Si46": 0.34, "C72": 0.29}, "gap_eV": {"r²SCAN+rVV10": 0.76, "HSE06-D3(BJ)": 1.05}, "dipole_e_Å": 0.15}, {"state": "the path's end", "is": "a minimum", "energy_eV": -0.49, "lengths_Å": {"Si46–F73": 1.62, "F73–C72": 2.92}, "bonded_neighbours_Å": {"Si46": "F73 1.62, Si43 2.34, Si37 2.35, Si45 2.35", "C72": "F75 1.32, F74 1.32, F76 1.33", "F73": "Si46 1.62"}, "hirshfeld_charges_e": {"Si46": 0.17, "C72": 0.26, "F73": -0.2}, "moments_muB": {"cell": 1.0, "C72": 0.71}, "gap_eV": {"r²SCAN+rVV10": 1.42, "HSE06-D3(BJ)": 1.84}, "dipole_e_Å": -0.19}, {"state": "the surface after the step", "is": "a minimum", "lengths_Å": {"Si46–F73": 1.62}, "bonded_neighbours_Å": {"Si46": "F73 1.62, Si45 2.35, Si43 2.35, Si37 2.35", "F73": "Si46 1.62"}, "hirshfeld_charges_e": {"Si46": 0.17, "F73": -0.2}, "gap_eV": {"r²SCAN+rVV10": 1.42, "HSE06-D3(BJ)": 1.84}, "band_edges_from_the_vacuum_eV": {"r²SCAN+rVV10": {"highest_filled": -5.25, "lowest_empty": -3.83}, "HSE06-D3(BJ)": {"highest_filled": -5.5, "lowest_empty": -3.66}}, "dipole_e_Å": -0.13}, {"state": "the leaving gas", "is": "a molecule of CF₃", "bonded_neighbours_Å": {"C72": "F76 1.32, F74 1.32, F75 1.32"}, "hirshfeld_charges_e": {"C72": 0.25}, "moments_muB": {"molecule": 1.0, "C72": 0.74}, "homo_lumo_gap_eV": {"r²SCAN+rVV10": 3.85, "HSE06-D3(BJ)": 4.78}}]}, "structures": {"about": "Positions in Å of the reacting groups and the atoms that hold them, with the vacuum along +z. The minima and saddles are r²SCAN+rVV10's. The slab is periodic in its plane, so two bonded atoms may be printed a cell apart.", "the path's start": "Si37 5.77 5.55 13.77; Si43 1.92 5.55 13.77; Si45 3.85 2.21 13.77; Si46 3.85 4.44 14.45; C72 6.39 3.28 18.45; F73 5.45 3.49 17.54; F74 6.96 4.43 18.77; F75 5.84 2.74 19.53; F76 7.30 2.46 17.96", "the saddle": "Si37 5.77 5.55 13.75; Si43 1.92 5.55 13.77; Si45 3.85 2.21 13.76; Si46 3.85 4.44 14.43; C72 4.45 4.51 18.10; F73 4.04 4.46 16.46; F74 5.03 5.67 18.31; F75 3.34 4.39 18.78; F76 5.27 3.51 18.32", "the path's end": "Si37 5.77 5.55 13.77; Si43 1.92 5.55 13.75; Si45 3.85 2.21 13.77; Si46 3.84 4.44 14.50; C72 5.92 3.25 17.75; F73 3.82 4.45 16.12; F74 5.96 4.49 18.21; F75 4.87 2.60 18.21; F76 7.04 2.60 18.05"}, "run_times": ["search for the step's paths with the learned potential PET-MAD and D3(BJ) (76 atoms): 2,783 s on 16 vCPUs (AMD EPYC).", "starts for a second search with the learned potential PET-MAD and D3(BJ) (76 atoms): 183 s on 8 vCPUs (AMD EPYC).", "searches for saddles and their ends with a learned potential, and not DFT (76 atoms): 43 s on one shared H100.", "single points on a second search's paths with the learned potential PET-MAD and D3(BJ) (76 atoms): 56 s on 4 vCPUs (AMD EPYC).", "search for the lowest product with the learned potential PET-MAD and D3(BJ) (76 atoms): 98 s on 16 vCPUs (AMD EPYC).", "first guesses at the step's saddles with the learned potential PET-MAD and D3(BJ) (76 atoms): 257 s on 16 vCPUs (AMD EPYC).", "relaxations with a learned potential, and not DFT (72 atoms): 10 s on one shared H100.", "checks of the proposed structures with the learned potential PET-MAD and D3(BJ) (76 atoms): 53 s on 8 vCPUs (AMD EPYC).", "single points of a molecule or a capped cluster in HSE06-D3(BJ), ωB97M-V, r²SCAN+rVV10, in a triple-zeta basis, in PySCF, 7 runs (4 to 18 atoms): 41 to 493 s each on 8 vCPUs (AMD EPYC, Intel Xeon).", "CCSD(T) of a molecule or a capped cluster in a triple-zeta basis, with MP2 in a quadruple-zeta one, in PySCF (13 atoms): 168 s on 16 vCPUs (AMD EPYC).", "CCSD(T) of a molecule or a capped cluster in a triple-zeta basis, with MP2 in a quadruple-zeta one, in PySCF, 3 runs (4 to 14 atoms): 42 to 105 s each on 8 vCPUs (AMD EPYC, Intel Xeon).", "CCSD(T) of a molecule or a capped cluster in a triple-zeta basis, with MP2 in a quadruple-zeta one, in PySCF, 3 runs (18 atoms): 3,013 to 3,746 s each on 32 vCPUs (AMD EPYC, Intel Xeon)."]}